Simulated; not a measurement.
{"formula": "Ge2WF8", "space_group": "P-1", "property": "orbital make-up of the electronic states", "method": {"name": "r²SCAN+U+rVV10 (U = 3 eV on W), with Löwdin's projections of the states", "program": "our DFT code", "known_error": "In our tests on eleven compounds of Cr to Ni, VASP's U, which acts on other orbitals than our DFT code's, gave the d states 1 to 9 points more of the valence edge, in one made the lowest empty state another band's, and moved the d states' centre up by up to 0.4 eV and the anion's p down by up to 0.6 in the five where those were compared, while another choice of orbitals often changes a share by 10 to 60% of itself."}, "notes": ["Our DFT code projects the states on free atoms' orbitals, made orthogonal by Löwdin's method, and our own script averages over energy, so counts and shares are approximate.", "A shell's centre is the mean energy of the middle 80% of its filled states, over all its element's atoms, and its marks are the means around their 10% and 90% points. Its count includes its share of the bonds, so a formally empty shell has one too.", "What a shell has below the lowest energy that is counted, as in the 2s bands of N, O and F, is left out, so its count can be short.", "Energies are from the valence-band top, and states are counted down to −12 eV, or −17 for Ge 4s. A shell may have gaps between its marks, so its centre is a mean and needn't be a level. Weight in a distant band can pull a mark far out, and the centre too.", "The U lowers the filled states of the shell that it acts on and raises the empty ones, so these figures depend on its size.", "The shares of the highest filled and the lowest empty state are means over any states that are degenerate with them. Those within 0.3 eV can differ, since a flatter band nearby can outweigh that state.", "The rest of the states lies in shells that aren't named, such as most elements' outer s, or in no orbital, as between the atoms. Most metals' empty p shells aren't projected on, so their neighbours' counts and shares take in part of that weight.", "These states are calculated without spin–orbit coupling, which would split W 5d.", "The remaining notes are on the crystal's structure and ground state.", "The magnetic orders were compared without spin–orbit coupling, which is strong on W, and can change which is lowest.", "r²SCAN+U+rVV10 can choose the wrong magnetic order, or give one to a crystal that really has none.", "With a U, an order of the d orbitals can distort a crystal far more than it really does."], "caution": "The crystal's structure or ground state is in some doubt; see the notes after the results.", "structure": {"cell": {"a": 4.687, "b": 5.586, "c": 7.011, "alpha": 107.67, "beta": 103.78, "gamma": 100.91}, "sites": [["Ge", "2i", 0.1662, 0.6741, 0.3876], ["W", "1a", 0, 0, 0], ["F", "2i", 0.0533, 0.634, 0.8652], ["F", "2i", 0.1185, 0.1458, 0.7975], ["F", "2i", 0.1784, 0.3698, 0.522], ["F", "2i", 0.413, 0.1309, 0.1877]], "relaxed_in": "r²SCAN+U+rVV10 (U = 3 eV on W)", "starting_structure": "a calculated one from the Alexandria database"}, "values": {"filled_shells": {"Ge 4s": {"electrons_per_atom": 1.7, "centre_eV": -5.05, "lower_mark_eV": -9.6, "upper_mark_eV": -1.6}, "Ge 4p": {"electrons_per_atom": 0.9, "centre_eV": -4.85, "lower_mark_eV": -7.3, "upper_mark_eV": -1.7}, "W 5d": {"electrons_per_atom": 3.3, "centre_eV": -3.99, "lower_mark_eV": -7.2, "upper_mark_eV": 0.0}, "F 2p": {"electrons_per_atom": 5.6, "centre_eV": -5.24, "lower_mark_eV": -7.4, "upper_mark_eV": -3.7}}, "shares_within_0.3_eV_of_the_valence_band_top_percent": {"W 5d": 60, "F 2p": 35, "Ge 4p": 2, "Ge 4s": 1, "the rest": 2}, "shares_within_0.3_eV_of_the_conduction_band_bottom_percent": {"W 5d": 75, "F 2p": 19, "Ge 4p": 3, "the rest": 3}, "shares_of_the_highest_filled_state_percent": {"W 5d": 59, "F 2p": 36, "Ge 4s": 2, "Ge 4p": 2, "the rest": 2}, "shares_of_the_lowest_empty_state_percent": {"W 5d": 73, "F 2p": 18, "Ge 4p": 5, "the rest": 4}}, "ground_state": {"method": "r²SCAN+U+rVV10", "program": "our DFT code", "energy_above_hull_meV_per_atom": 37, "magnetic_order": "antiferromagnetic", "kind_of_order_is_decided_in_this_method": false}, "notes_on_the_results": {"notes": ["The remaining notes are on the crystal's structure and ground state.", "The crystal's relaxation began in space group C2/m with 11 atoms in the primitive cell, and didn't keep that symmetry.", "The magnetic order is undecided, since the lowest states are too close to rank with confidence.", "The gap depends on the order: in r²SCAN+U+rVV10 and on the same k-points, another state, with a net moment of 2.0 μB per formula unit, has a gap that is 0.14 eV narrower.", "The electrons with a U may settle in several states, and this is the lowest that a search found in this cell.", "The gap in r²SCAN+U+rVV10 may be too narrow, but a U on Mo or W can also open a gap in a crystal that is really a metal."]}, "run_times": {"this_property": ["Our DFT code, r²SCAN+U+rVV10 single point with density of states (22 atoms, 4×4×4 k-mesh, 9×9×9 k-mesh for the density of states, spin-polarised): 1.8 min on 16 vCPUs (AMD EPYC)."]}}